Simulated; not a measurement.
{"layers_of": "Cp", "formula": "C5H5", "series": "Only the coverage changes.", "abbreviations": {"Cp": "cyclopentadienyl, C5H5"}, "face": "δ-Ni₂Si(100)", "about": "Part of a network of reactions for the thermal atomic layer deposition of Ni2Si on itself. The slab was cut from the crystal at rev-vdW-DF2's lattice (a = 5.016, b = 3.715, c = 7.040 Å), and is 6.9 Å thick, with its lowest 44% of atoms held and Ni outermost. In rev-vdW-DF2 it had the lowest surface energy, by only 1 to 3%, of 57 endings of 9 low-index faces that aren't polar, each in its smallest cell, at chemical potentials midway between those of the film's equilibria with its two neighbouring solids. In rev-vdW-DF2's tests of this slab with Cl, CO and an adatom, a finer k-mesh than the energies' moved an energy of adsorption by up to 0.007 eV (0.5%), a wider cell (where the site was the same) by 0.009 eV (0.7%), and more held layers by 0.07 eV (5.0%), where the percentages are of those energies' mean size. The film is taken to be this form of the crystal, though it may grow in another, or be amorphous.", "method": "Plane-wave PAW DFT in our DFT code. rev-vdW-DF2 made the structures and vibrations, from starts that learned potentials proposed, and r²SCAN+rVV10, optB88-vdW and RPBE are single points on those structures. optB88-vdW is close kin to rev-vdW-DF2, so their agreement shows little. RPBE has no dispersion, so it binds large fragments too weakly, to the slab and to each other. A star marks what is adsorbed. Energies are electronic, with no zero-point energy unless they say so. PET-MAD ran with D3 dispersion. The slab is Ni72Si36, with its lowest 48 atoms held, in a cell of 1.57 nm² by 25 Å, with a dipole correction. Its k-mesh is 2×2 shifted for structures and 2×2 shifted for energies, which are extrapolated from a Gaussian smearing of 0.2 eV. Each energy had a search for lower electronic states. rev-vdW-DF2's also tested for a magnet, and the other methods have spin only where it found one. Each layer is the lowest that was found with every copy whole and touching the slab, and with no atom of the slab over about 1.8 Å from its site. It has to repeat with the cell, so an order that doesn't fit is missed. Copies may not come within bonding distance, of about 1.25 single bonds, except by metal, Si or B atoms, or as bare P. Nothing here tests a layer against breaking up, or against a compound of the film. The cell holds only a few copies, and some counts can't pack evenly in it. So where the binding jumps, and by how much, depends on the cell as well as on the ligand. ", "known_errors": ["Against 9 binding energies of H, O and small molecules on Ru, Rh and Ir, derived from measurements, the mean absolute error was 0.33 eV (29% of the mean size) in rev-vdW-DF2, 0.49 (43%) in r²SCAN+rVV10, 0.33 (29%) in optB88-vdW and 0.29 (25%) in RPBE. In rev-vdW-DF2, all of them were too strong. RPBE's error is mostly that of NH₃ and two alkanes, which it binds too weakly or not at all. In rev-vdW-DF2, 7 differences between them of over 0.2 eV (0.61 on average) were 25% off, and 100% had the right sign. So rev-vdW-DF2 missed our pass mark (0.2 eV and 25%, with differences under 50% off and 85% right in sign). Trends between faces are barely tested. No measured case had a halogen, a precursor or a large ligand, or was on Mo or a compound.", "Against the 7 densest layers seen in vacuum on Ru and Rh, the mean absolute error was 0.10 of a layer (17% of the mean size) in rev-vdW-DF2, 0.14 (23%) in r²SCAN+rVV10, 0.10 (17%) in optB88-vdW and 0.08 (14%) in RPBE. Ours end where one more molecule binds by under 30 kT, partly at assumed temperatures, and Cl's and Br's were 56% and 31% too dense in rev-vdW-DF2, though slow sticking may limit the measured ones. Against 2 measured falls of binding with coverage on Ru, the mean absolute error was 0.18 eV (41% of the mean size) in rev-vdW-DF2, 0.15 (34%) in r²SCAN+rVV10, 0.18 (40%) in optB88-vdW and 0.07 (16%) in RPBE. So rev-vdW-DF2 met our pass mark (20% in the layers, and 0.2 eV and 50% in the falls). No measured case was of a large ligand, or on Mo or a compound.", "For 42 random fragments and faces, a search twice as long from another seed differed by 0.010 eV a copy on average over 216 counts (4% of their mean change with coverage), and 0.24 at worst, where no atom of the slab had moved by over 0.8 Å. Where one had, it was 0.037 eV a copy on average over 69 counts (11% of their mean change with coverage), and 0.23 at worst.", "In 54 random cases with no spin in the narrower cells, VASP's r²SCAN+rVV10 gave the changes in a copy's mean energy with coverage within 0.011 eV of this program's on average (2.4% of their mean size), and 0.05 eV at worst."], "search": "At each count the learned potential PET-MAD began 80 to 112 relaxations, of ordered and random arrangements and of changes to the lowest. Another learned potential also ranked the lowest, with short anneals. DFT relaxed up to 5 of each count, and a lower one may exist.", "reaction": "5 CH4(g) → (Cp)* + 7.5 H2(g)", "how_to_read": "A further copy's energy is the mean for those added since the row before. Structures have z from the clean slab's highest atom, and leave out H. Distances between copies leave out H.", "clean_face_in_rev-vdW-DF2": {"sides_Å": [[13.18, 0.0], [-5.66, 11.9]], "repeats_of_its_smallest_cell": 6, "work_function_eV": 4.96, "highest_atoms_Å": "Ni 6.89 2.22 -2.36; Ni 10.03 0.23 -2.37; Ni 3.75 4.20 -2.37; Ni 7.51 10.16 -2.36; Ni -2.53 8.17 -2.36; Ni 0.61 6.19 -2.36; Ni 0.63 9.69 -1.86; Ni 3.77 7.70 -1.86; Ni -2.51 11.67 -1.86; Ni 6.91 5.72 -1.86; Ni 10.05 3.74 -1.86; Ni 0.01 1.75 -1.86; Ni 1.92 11.74 -1.32; Ni 5.06 9.75 -1.32; Ni 4.44 1.82 -1.32; Ni 8.20 7.77 -1.32; Ni -1.84 5.79 -1.32; Ni 1.30 3.80 -1.32; Si 8.77 1.71 -0.60; Si 6.25 11.63 -0.61; Si 5.63 3.70 -0.60; Si -3.79 9.65 -0.61; Si -0.65 7.67 -0.60; Si 2.49 5.68 -0.61; Si -0.30 11.70 -0.65; Si 2.84 9.71 -0.65; Si 2.22 1.78 -0.65; Si 5.98 7.73 -0.65; Si 9.12 5.75 -0.65; Si -0.92 3.76 -0.65; Ni -1.53 9.75 -0.70; Ni 1.61 7.76 -0.70; Ni -4.68 11.73 -0.70; Ni 4.75 5.78 -0.70; Ni 7.89 3.80 -0.70; Ni 11.03 1.81 -0.70; Ni 6.54 1.66 0.00; Ni 4.02 11.58 0.00; Ni 3.40 3.64 0.00; Ni 7.16 9.59 0.00; Ni -2.88 7.61 0.00; Ni 0.26 5.63 0.00"}, "layers": [{"copies": 1, "per_nm²": 0.6, "each_further_copy_eV": {"rev-vdW-DF2": 4.47, "r²SCAN+rVV10": 5.11, "optB88-vdW": 4.53, "RPBE": 6.12, "range": "1.65 eV, 33% of their mean size (0.64 eV without RPBE)", "signs": "agree"}, "in_rev-vdW-DF2": {"copies_by_their_bonds": {"C to 1 Ni (×5)": 1}, "bonds_to_the_slab_Å": {"C–Ni": "2.06 to 2.19"}, "mean_bader_charge_e": -0.29, "work_function_eV": 4.49, "largest_move_of_a_slab_atom_Å": 0.63, "structure_Å": "C 7.39 12.37 1.56; C 7.52 10.94 1.79; C 6.20 10.38 1.88; C 5.23 11.47 1.78; C 5.96 12.69 1.57"}}, {"copies": 2, "per_nm²": 1.3, "each_further_copy_eV": {"rev-vdW-DF2": 4.56, "r²SCAN+rVV10": 5.04, "optB88-vdW": 4.61, "RPBE": 6.11, "range": "1.55 eV, 31% of their mean size (0.48 eV without RPBE)", "signs": "agree"}, "mean_of_all_copies_eV": {"rev-vdW-DF2": 4.51, "r²SCAN+rVV10": 5.07, "optB88-vdW": 4.57, "RPBE": 6.12}, "in_rev-vdW-DF2": {"copies_by_their_bonds": {"C to 1 Ni (×4)": 2}, "bonds_to_the_slab_Å": {"C–Ni": "2.10 to 2.13"}, "to_the_nearest_other_copy_Å": "4.93", "mean_bader_charge_e": -0.28, "work_function_eV": 4.33, "largest_move_of_a_slab_atom_Å": 0.4, "structure_Å": "C 6.92 10.52 2.07; C 5.84 9.60 1.84; C 4.59 10.39 1.84; C 4.95 11.76 2.07; C 6.37 11.83 2.16; C 3.15 4.56 2.07; C 2.08 3.64 1.84; C 0.82 4.43 1.84; C 1.19 5.80 2.07; C 2.60 5.87 2.17"}}, {"copies": 3, "per_nm²": 1.9, "each_further_copy_eV": {"rev-vdW-DF2": 4.58, "r²SCAN+rVV10": 5.11, "optB88-vdW": 4.64, "RPBE": 6.2, "range": "1.62 eV, 32% of their mean size (0.53 eV without RPBE)", "signs": "agree"}, "mean_of_all_copies_eV": {"rev-vdW-DF2": 4.53, "r²SCAN+rVV10": 5.09, "optB88-vdW": 4.6, "RPBE": 6.14}, "in_rev-vdW-DF2": {"copies_by_their_bonds": {"C to 1 Ni (×4)": 3}, "bonds_to_the_slab_Å": {"C–Ni": "2.10 to 2.14"}, "to_the_nearest_other_copy_Å": "5.10 to 5.11", "mean_bader_charge_e": -0.3, "work_function_eV": 4.12, "largest_move_of_a_slab_atom_Å": 0.4, "structure_Å": "C -2.29 6.45 1.84; C -1.93 7.82 2.05; C -0.51 7.89 2.14; C 0.04 6.58 2.05; C -1.04 5.66 1.84; C 3.99 2.48 1.84; C 4.36 3.85 2.05; C 5.78 3.92 2.14; C 6.32 2.61 2.05; C 5.24 1.69 1.84; C 5.86 9.63 1.84; C 6.94 10.55 2.05; C 6.40 11.86 2.14; C 4.98 11.79 2.05; C 4.61 10.42 1.84"}}, {"copies": 4, "per_nm²": 2.5, "each_further_copy_eV": {"rev-vdW-DF2": 5.52, "r²SCAN+rVV10": 6.1, "optB88-vdW": 5.48, "RPBE": 7.48, "range": "2.00 eV, 33% of their mean size (0.62 eV without RPBE)", "signs": "agree"}, "mean_of_all_copies_eV": {"rev-vdW-DF2": 4.78, "r²SCAN+rVV10": 5.34, "optB88-vdW": 4.82, "RPBE": 6.48}, "in_rev-vdW-DF2": {"copies_by_their_bonds": {"C to 1 Ni (×4); C to 2 Ni": 1, "C to 1 Ni (×3)": 1, "C to 1 Ni (×4)": 1, "C to 1 Ni (×5)": 1}, "bonds_to_the_slab_Å": {"C–Ni": "2.06 to 2.34"}, "to_the_nearest_other_copy_Å": "3.43 to 3.50", "mean_bader_charge_e": -0.32, "work_function_eV": 4.05, "largest_move_of_a_slab_atom_Å": 0.65, "structure_Å": "C -0.34 9.00 1.51; C -1.71 8.62 1.74; C -1.77 7.18 1.84; C -0.41 6.67 1.76; C 0.48 7.79 1.54; C 4.37 3.98 1.90; C 4.90 5.35 1.77; C 3.87 6.22 2.32; C 2.76 5.45 2.65; C 3.04 4.07 2.37; C 9.45 0.67 2.03; C 8.33 -0.20 1.83; C 7.11 0.65 1.82; C 7.55 2.01 1.99; C 8.97 2.01 2.08; C 8.07 8.86 2.13; C 8.26 10.27 2.07; C 6.97 10.89 2.06; C 5.98 9.86 2.12; C 6.67 8.60 2.16"}}, {"copies": 5, "per_nm²": 3.2, "each_further_copy_eV": {"rev-vdW-DF2": 5.94, "r²SCAN+rVV10": 6.6, "optB88-vdW": 5.85, "RPBE": 7.83, "range": "1.98 eV, 30% of their mean size (0.75 eV without RPBE)", "signs": "agree"}, "mean_of_all_copies_eV": {"rev-vdW-DF2": 5.01, "r²SCAN+rVV10": 5.59, "optB88-vdW": 5.02, "RPBE": 6.75}, "in_rev-vdW-DF2": {"copies_by_their_bonds": {"C to 1 Ni and 1 Si; H to 1 Ni": 1, "C to 1 Ni (×4); C to 2 Ni": 1, "C to 1 Ni (×4)": 1, "C to 1 Ni (×5)": 1, "C to 1 Ni (×3)": 1}, "bonds_to_the_slab_Å": {"C–Ni": "2.06 to 2.29", "C–Si": "2.03", "H–Ni": "1.73"}, "to_the_nearest_other_copy_Å": "3.21 to 3.53", "mean_bader_charge_e": -0.38, "work_function_eV": 4.08, "largest_move_of_a_slab_atom_Å": 0.66, "structure_Å": "C 0.35 10.53 2.04; C -0.83 10.88 1.21; C -1.57 11.87 2.02; C -0.90 12.08 3.19; C 0.29 11.25 3.20; C 5.98 5.16 1.50; C 4.62 4.78 1.72; C 4.57 3.33 1.82; C 5.93 2.84 1.71; C 6.81 3.96 1.51; C 9.83 8.30 2.21; C 9.36 9.62 2.42; C 7.97 9.68 2.16; C 7.52 8.38 1.76; C 8.73 7.49 1.77; C -0.18 4.57 2.14; C 1.20 4.94 2.14; C 1.28 6.37 2.09; C -0.05 6.88 2.08; C -0.95 5.77 2.11; C 10.71 0.05 1.87; C 11.20 1.43 1.75; C 10.16 2.27 2.30; C 9.06 1.48 2.62; C 9.37 0.11 2.33"}}, {"copies": 6, "per_nm²": 3.8, "each_further_copy_eV": {"rev-vdW-DF2": 6.69, "r²SCAN+rVV10": 7.36, "optB88-vdW": 6.56, "RPBE": 8.59, "range": "2.03 eV, 28% of their mean size (0.80 eV without RPBE)", "signs": "agree"}, "mean_of_all_copies_eV": {"rev-vdW-DF2": 5.29, "r²SCAN+rVV10": 5.89, "optB88-vdW": 5.28, "RPBE": 7.05}, "in_rev-vdW-DF2": {"copies_by_their_bonds": {"C to 1 Ni and 1 Si; H to 1 Ni": 2, "C to 1 Ni (×5)": 2, "C to 1 Ni (×2); C to 2 Ni": 1, "C to 1 Ni (×3)": 1}, "bonds_to_the_slab_Å": {"C–Ni": "2.05 to 2.33", "C–Si": "2.01 to 2.02", "H–Ni": "1.69 to 1.72"}, "to_the_nearest_other_copy_Å": "3.20 to 3.35", "mean_bader_charge_e": -0.42, "work_function_eV": 4.1, "largest_move_of_a_slab_atom_Å": 0.67, "structure_Å": "C 0.27 6.20 2.14; C 1.56 6.68 1.73; C 1.55 8.12 1.85; C 0.28 8.48 2.43; C -0.48 7.35 2.59; C 5.62 7.55 3.40; C 5.00 7.72 2.20; C 5.59 6.79 1.20; C 6.66 6.09 1.96; C 6.65 6.53 3.25; C 10.76 3.97 2.03; C 11.51 2.99 1.21; C 12.54 2.46 2.13; C 12.40 3.06 3.35; C 11.30 4.00 3.28; C 2.60 13.62 2.55; C 1.68 12.75 1.86; C 2.42 11.48 1.67; C 3.72 11.64 2.21; C 3.81 12.97 2.74; C -3.70 8.61 1.76; C -2.77 9.67 1.46; C -3.54 10.92 1.40; C -4.92 10.61 1.69; C -5.04 9.18 1.85; C 4.09 1.99 2.03; C 2.71 2.33 2.16; C 2.62 3.72 2.45; C 3.94 4.23 2.52; C 4.85 3.17 2.25"}}, {"copies": 7, "per_nm²": 4.5, "each_further_copy_eV": {"rev-vdW-DF2": 6.96, "r²SCAN+rVV10": 8.0, "optB88-vdW": 6.6, "RPBE": 8.74, "range": "2.14 eV, 28% of their mean size (1.40 eV without RPBE)", "signs": "agree"}, "mean_of_all_copies_eV": {"rev-vdW-DF2": 5.53, "r²SCAN+rVV10": 6.19, "optB88-vdW": 5.47, "RPBE": 7.29}, "in_rev-vdW-DF2": {"copies_by_their_bonds": {"C to 1 Ni (×3)": 2, "C to 1 Ni (×2)": 2, "C to 1 Ni": 1, "C to 1 Ni; C to 1 Si": 1, "C to 1 Ni; C to 1 Ni and 1 Si (×2)": 1}, "bonds_to_the_slab_Å": {"C–Ni": "2.06 to 2.31", "C–Si": "2.12 to 2.36"}, "to_the_nearest_other_copy_Å": "3.04 to 3.24", "mean_bader_charge_e": -0.33, "work_function_eV": 4.52, "largest_move_of_a_slab_atom_Å": 0.51, "structure_Å": "C 5.39 11.69 2.91; C 6.46 10.85 2.64; C 6.02 9.75 1.82; C 4.57 9.96 1.64; C 4.21 11.18 2.28; C 5.44 0.56 3.08; C 5.52 1.81 3.71; C 6.58 2.54 3.14; C 7.20 1.72 2.14; C 6.48 0.47 2.10; C -1.69 9.55 1.73; C -1.89 8.10 1.75; C -3.23 7.84 2.14; C -3.82 9.11 2.47; C -2.90 10.12 2.26; C 5.30 6.78 3.71; C 4.59 5.99 2.84; C 5.48 5.53 1.76; C 6.78 6.14 2.08; C 6.67 6.85 3.25; C 1.52 1.33 2.19; C 2.73 1.63 1.46; C 3.23 2.90 2.03; C 2.35 3.27 3.05; C 1.29 2.32 3.12; C 10.50 2.56 1.65; C 11.86 2.60 1.28; C 12.32 4.02 1.44; C 11.15 4.72 1.97; C 10.07 3.87 2.03; C 0.50 6.52 3.22; C 0.64 7.88 3.57; C 1.52 8.50 2.68; C 1.97 7.53 1.73; C 1.29 6.28 2.07"}}, {"copies": 8, "per_nm²": 5.1, "each_further_copy_eV": {"rev-vdW-DF2": 8.21, "r²SCAN+rVV10": 8.8, "optB88-vdW": 8.09, "RPBE": 10.1, "range": "2.01 eV, 23% of their mean size (0.71 eV without RPBE)", "signs": "agree"}, "mean_of_all_copies_eV": {"rev-vdW-DF2": 5.87, "r²SCAN+rVV10": 6.51, "optB88-vdW": 5.8, "RPBE": 7.65}, "in_rev-vdW-DF2": {"copies_by_their_bonds": {"C to 1 Ni": 3, "C to 1 Ni; C to 1 Si": 2, "C to 1 Ni (×2); C to 2 Ni": 1, "C to 1 Ni and 1 Si; H to 1 Ni": 1, "C to 1 Ni (×2)": 1}, "bonds_to_the_slab_Å": {"C–Ni": "2.03 to 2.25", "C–Si": "1.99 to 2.13", "H–Ni": "1.71"}, "to_the_nearest_other_copy_Å": "2.91 to 3.23", "mean_bader_charge_e": -0.35, "work_function_eV": 4.56, "largest_move_of_a_slab_atom_Å": 0.41, "structure_Å": "C 2.42 2.87 2.97; C 2.73 3.72 4.01; C 3.99 4.36 3.72; C 4.46 3.86 2.52; C 3.49 2.93 1.97; C 3.28 11.63 4.30; C 2.40 10.60 3.82; C 2.87 10.20 2.59; C 4.04 10.99 2.21; C 4.26 11.86 3.37; C -2.38 7.70 2.03; C -1.89 8.96 2.57; C -2.52 9.22 3.77; C -3.42 8.12 4.04; C -3.33 7.21 3.01; C 9.86 3.81 2.14; C 9.90 2.43 1.86; C 11.21 2.07 1.45; C 12.01 3.30 1.48; C 11.13 4.33 1.96; C -4.40 11.82 1.83; C -4.33 10.43 1.41; C -5.43 9.72 2.05; C -6.05 10.65 2.93; C -5.45 11.90 2.79; C 5.49 7.66 3.29; C 4.88 7.72 2.08; C 5.54 6.77 1.15; C 6.64 6.19 1.95; C 6.58 6.70 3.22; C 0.40 5.59 3.14; C 1.20 5.62 1.98; C 1.52 7.03 1.71; C 0.82 7.78 2.74; C 0.16 6.90 3.58; C 6.48 1.54 2.94; C 6.86 0.80 1.81; C 5.80 -0.22 1.55; C 4.81 0.02 2.59; C 5.23 1.05 3.41"}}], "denser_layers": "The search stopped once further copies bound over 3.5 eV more weakly than a lone one on PET-MAD. Beyond 7 in the cell further copies bind over 3.5 eV more weakly than a lone one in rev-vdW-DF2, so those rows are forced packings. A real layer may saturate well before that.", "lower_structures": ["In rev-vdW-DF2, with 8 in the cell, a start in which two copies came within bonding distance ended 0.87 eV a cell lower, so that layer is at best metastable."], "whether_the_methods_agree_on_further_copies": {"margin_eV": 0.05, "on_each_member's_sign": {"agree": 8, "disagree": 0}, "on_each_pair's_order": {"agree": 24, "disagree": 1, "too_close_to_tell": 3}}, "run_times": ["a search for a fragment's layers with the learned potential PET-MAD (188 atoms): 8,449 s on 16 vCPUs (AMD EPYC).", "anneals by molecular dynamics, and relaxations with a learned potential, and not DFT, 8 runs (118 to 188 atoms): 101 to 178 s each on one shared H100.", "relaxations with a learned potential, and not DFT, 8 runs (118 to 188 atoms): 1 to 4 s each on one shared H100.", "rev-vdW-DF2 relaxation of a slab in our DFT code, 35 runs (108 to 188 atoms): 70 to 1,353 s each on 16 vCPUs (AMD EPYC).", "rev-vdW-DF2 single point on a slab in our DFT code, with a search for lower electronic states, 10 runs (108 to 188 atoms): 65 to 787 s each on 16 vCPUs (AMD EPYC).", "r²SCAN+rVV10 single point on a slab in our DFT code, with a search for lower electronic states, 9 runs (108 to 188 atoms): 272 to 512 s each on 16 vCPUs (AMD EPYC, Intel Xeon).", "optB88-vdW single point on a slab in our DFT code, with a search for lower electronic states, 9 runs (108 to 188 atoms): 67 to 107 s each on 16 vCPUs (AMD EPYC).", "RPBE single point on a slab in our DFT code, with a search for lower electronic states, 9 runs (108 to 188 atoms): 53 to 85 s each on 16 vCPUs (AMD EPYC)."]}